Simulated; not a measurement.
{"formula": "Pt4CuSn", "space_group": "C2/m", "property": "optical response and colour of a metal", "method": {"name": "r²SCAN", "program": "dft", "known_error": "In our tests on 21 metals, its reflectance near 633 nm missed the measured one by 4 percentage points in the median, but by 19 to 28 in copper, TiN and AuAl₂, and in an earlier test by 38 in VN."}, "notes": ["The spectrum is that of independent particles, without local fields or spin–orbit coupling. The free electrons' damping isn't calculated, but taken as 0.1 eV. The transitions between bands are smeared by 0.1 eV, and their lifetimes, which would smooth peaks and dips, are left out.", "A reflectance is a flat surface's at normal incidence, and the colour is that of its mirror reflection in daylight. They and ε are means over polarisations. The film is free-standing and has that mean ε, and the sunlight is AM1.5G. The sphere is far smaller than the wavelength, and a value for a range is a mean over photon energy.", "The lowest plasmon is taken as the first energy at which ε₁ rises through zero with an ε₂ under 2, or under 5 if that zero is sharp."], "values": {"unscreened_plasma_energy_of_free_electrons_eV": 5.93, "least_unscreened_plasma_energy_over_polarisations_eV": 5.75, "polarisation_of_plasmon_and_onset": "none, as they are those of the mean ε", "lowest_plasmon_eV": null, "interband_onset_eV": null, "reflectance_percent": {"450 nm": 49, "550 nm": 58, "633 nm": 62, "650 nm": 63}, "permittivity_at_633_nm": {"ε1": -8.6, "ε2": 17}, "interband_ε2": {"0.5 eV": 75, "0.75 eV": 40, "1 eV": 32, "1.25 eV": 28, "1.5 eV": 23, "2 eV": 16, "3 eV": 9.6, "5 eV": 7.0}, "plasmonic_quality_−ε1/ε2_at_633_nm": 0.51, "colour_CIELAB": {"L*": 81, "a*": 0, "b*": 8, "C*": 8}, "sunlight_absorbed_by_an_opaque_piece_percent": 34, "daylight_through_a_10_nm_film_percent": 29, "width_of_hyperbolic_range_eV": 0.0, "absorption_of_a_small_sphere_in_water_um2_per_um3": {"400 to 700 nm": 21, "700 to 1350 nm": 4.6}, "mean_interband_ε2_from_800_to_2500_nm": 35}, "structure": {"cell": {"a": 4.478, "b": 9.629, "c": 4.436, "beta": 102.16}, "sites": [["Pt", "4g", 0, 0.3383, 0], ["Pt", "4h", 0, 0.1567, 0.5], ["Cu", "2a", 0, 0, 0], ["Sn", "2d", 0, 0.5, 0.5]], "relaxed_in": "r²SCAN", "starting_structure": "a calculated one from the Alexandria database"}, "ground_state": {"method": "r²SCAN", "program": "dft", "energy_above_hull_meV_per_atom": 90, "magnetic_order": "none"}, "notes_on_the_results": {"notes": ["The free electrons' plasma energy is 5.93 eV (6.1 at 8° from a, 6.0 along b and 5.7 nearly perpendicular to the ab plane). The mean ε₁ first rises through zero at 3.51 eV, but with an ε₂ of 9.2 that is too damped to count as a plasmon. The mean ε has no plasmon up to 24 eV.", "The mean ε₂ of the transitions between bands is already over 1 at 0.3 eV, the lowest energy that is looked at, so no onset is given.", "At 633 nm, depending on the polarisation, the reflectance runs from 59 to 69%, a contrast of 9 points by the unrounded values.", "The absorption of a small sphere of it in water has no strong, clear peak between 0.5 and 5 eV, but rises to 56 μm² per μm³ by 5 eV. The sphere's plasmon needs ε₁ near −3.5 and a small ε₂.", "From 3.19 eV to 4.32 eV, ε₁ is negative for one polarisation and positive for another, and that is the widest of several such stretches. But to count as hyperbolic it has to be larger in size than ε₂ in both, and no such range is 0.05 eV wide. Within that stretch it comes nearest at 4.04 eV, where ε is −0.52 + 8.0i at 37° from a and 0.54 + 8.2i at 50° from c."]}, "run_times": {"this_property": ["r²SCAN single point with independent-particle optics (6 atoms, 720 k-points, 104 bands, k·p interpolation between the k-points): 2.5 min on 4 vCPUs (Intel Xeon)."]}}